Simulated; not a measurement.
{"formula": "MgCdPo2", "space_group": "R3m", "property": "spin–orbit splittings at the band edges", "method": {"name": "r²SCAN with spin–orbit coupling", "program": "dft", "known_error": "In our tests on 11 semiconductors with no atom heavier than tellurium, r²SCAN's split-off energies were typically 5% under the measured ones (in Carrier and Wei, arXiv:cond-mat/0403409), while its gaps are usually too narrow, and its spin splittings have had only one test against measurement (Sakano et al., arXiv:1205.3005)."}, "notes": ["The bands, and so the gap, were made self-consistent with spin–orbit coupling, with no atom moved.", "The remaining notes are on the crystal's structure and ground state.", "Nearly all the compounds of Po from which the hull is built are copies of like elements' compounds, so a missing competing phase is likelier than usual.", "Without spin–orbit coupling, the gap in r²SCAN+rVV10 of a compound of Pb, Bi or Po can be far wider than the real one, as it is in PbTe and Bi₂Te₃.", "With spin–orbit coupling a gap in r²SCAN+rVV10 is usually too narrow, so it needn't be nearer the real one than the gap without."], "values": {"r²SCAN_gap_without_the_coupling_eV": 0.68, "r²SCAN_gap_with_the_coupling_eV": 0.0}, "structure": {"cell": {"a": 4.719, "c": 23.04}, "sites": [["Mg", "3a", 0, 0, 0], ["Cd", "3a", 0, 0, 0.4985], ["Po", "3a", 0, 0, 0.3724], ["Po", "3a", 0, 0, 0.8753]], "relaxed_in": "r²SCAN+rVV10", "starting_structure": "a calculated one, made by putting other elements into a structure from the Materials Project or the Crystallography Open Database, with its cell estimated from like compounds, by learned potentials and a fit to DFT's volumes"}, "ground_state": {"method": "r²SCAN+rVV10", "program": "dft", "energy_above_hull_meV_per_atom": 4, "magnetic_order": "none"}, "notes_on_the_results": {"notes": ["With the coupling any gap is under 0.05 eV in this functional, so there are no band edges to tell of.", "HSE06 with the coupling keeps a gap, of 0.05 eV."]}, "run_times": {"this_property": ["r²SCAN single point, 2 runs (4 atoms): 9 s (64 k-points) and 11 s (256 k-points) on 4 vCPUs (Intel Xeon).", "r²SCAN single point with band energies, 2 runs (4 atoms, 196 k-points): 10 s (bands at 3 k-points) and 30 s (bands at 98 k-points) on 4 vCPUs (Intel Xeon).", "r²SCAN+SOC single point with band energies (4 atoms, 108 k-points, with a search for the band edges over many further k-points): 71 s on 16 vCPUs (Intel Xeon).", "Together these used 23 vCPU-minutes."]}}